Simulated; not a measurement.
{"formula": "DyBe13", "space_group": "Fm-3c", "property": "plasma frequency and Fermi velocity", "method": {"name": "r²SCAN", "program": "Our DFT code and BoltzTraP2 26.3.1", "known_error": "In our tests on 28 metals, its plasma frequencies missed the measured ones by 13% in the median and were mostly too high, most of all in the magnets Fe and FeSn, at 1.7 and 2.6 times the measured."}, "notes": ["BoltzTraP2 interpolated the bands from 511 irreducible k-points. The sums over the Fermi surface are at 300 K, without spin–orbit coupling. The plasma frequency is Drude's, unscreened. All electrons are taken to have one mean free path λ, which isn't calculated. Correlations that make electrons heavier are left out.", "The remaining notes are on the crystal's structure and ground state.", "Dy is calculated as trivalent, with its 4f electrons held in the core, so their moment and levels are left out. Its PAW file is pslibrary's, regenerated with an added f projector that was set by agreement with VASP."], "structure": {"cell": {"a": 10.178}, "sites": [["Dy", "8a", 0.25, 0.25, 0.25], ["Be", "8b", 0, 0, 0], ["Be", "96i", 0, 0.114, 0.1765]], "relaxed_in": "r²SCAN", "starting_structure": "a calculated one from the Materials Project"}, "values": {"plasma_frequency_eV": 4.22, "rms_fermi_velocity_1e5_m_per_s": 6.05, "resistivity_times_mean_free_path_1e-16_ohm_m2": 17.7}, "ground_state": {"method": "r²SCAN", "program": "our DFT code", "energy_above_hull_meV_per_atom": 0, "magnetic_order_without_4f_moments": "none"}, "notes_on_the_results": {"notes": ["On their own k-mesh, these sums have 0.18 states per eV and atom at the Fermi level."]}, "run_times": {"this_property": ["Our DFT code, r²SCAN single point with band energies, 9 runs (28 atoms, 6×6×6 k-mesh): from 5 s (bands at 20 k-points) to 24 s (bands at 320 k-points) on 16 vCPUs (AMD EPYC), summing to 2.0 min.", "BoltzTraP2, band interpolation and Boltzmann transport, 5 runs (28 atoms, 6 bands): from 7 s (20 irreducible k-points) to 11 s (511 irreducible k-points) on 4 vCPUs (Intel Xeon), summing to 40 s.", "Together these used 35 vCPU-minutes."]}}